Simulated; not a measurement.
{"formula": "BaPuV2O8", "space_group": "C2/m", "property": "relaxed structure and formation energy", "method": {"name": "r²SCAN+U (U = 1 eV on Pu and 1 eV on V)", "program": "dft", "known_error": "On 18 oxides and halides of Np and Pu in our tests, each left out of the fit of its elements' energies, it missed measured formation enthalpies by 0.04 eV per atom on average, but, partly against estimated enthalpies, it put some halides 0.05 to 0.27 too low."}, "notes": ["The values with spin–orbit coupling rest on a further run, with no atom moved and the spins started along c. All the others leave it out.", "The hull is built from a list of measured and predicted phases of these elements, in the same method. Most of those were relaxed by a learned potential and then loosely by DFT, which in a few left the potential's cell as it was.", "The energies of the metals with a U, and of O₂, F₂ and Cl₂, each have a shift that is fitted to measured formation enthalpies.", "The density takes Pu's mass number as 244.", "A label such as O1 counts that element's sites, in the structure's order.", "The formation energy is relative to bcc Ba, Pu's fitted energy, V's fitted energy and O₂'s fitted energy.", "Our list of phases has no other structure of this formula, so none was compared.", "The moments on plutonium are the spins alone, without the orbital moment, which opposes the spin and is usually as large or larger. The real moments on plutonium, and their order, may be quite different, or they may vanish.", "Plutonium has no stable isotope, so this crystal is radioactive.", "The formation energy isn't corrected for spin–orbit coupling.", "In our tests on NpO₂ and PuO₂, the gap in r²SCAN+U was 0.9 to 1.4 eV too narrow (against the measured gaps in McCleskey et al., J. Appl. Phys. 113, 013515, 2013).", "r²SCAN+U can choose the wrong magnetic order, or give one to a crystal that really has none."], "caution": "Some of these results are doubtful; see the notes after them.", "values": {"formation_energy_eV_per_atom": -2.913, "energy_above_hull_meV_per_atom": 26, "band_gap_eV": 1.9, "gap_is_direct": false, "least_direct_gap_eV": 1.92, "density_g_per_cm3": 4.94, "volume_Å3_per_atom": 17.11, "magnetic_order": "ferromagnetic", "kind_of_order_is_decided_in_this_method": false, "net_moment_μB_per_formula_unit": 4.0, "band_gap_with_spin_orbit_eV": 1.96, "dimensions_of_bonding": 3, "is_polar": false, "nearest_neighbours_Å": {"V–O": 1.65, "Pu–O": 2.2, "Ba–O": 2.74}, "neighbours": {"Ba": "10 O (4 at 2.74, 2 at 2.79 and 4 at 3.42 Å)", "Pu": "6 O (2 at 2.20 and 4 at 2.25 Å) [PuO₆ octahedron, angles 80 to 100°]", "V": "4 O (1 at 1.65, 1 at 1.71 and 2 at 1.74 Å) [VO₄ tetrahedron, angles 107 to 114°]", "O1": "1 V at 1.71 Å and 1 Pu at 2.20 Å", "O2": "1 V at 1.65 Å and 3 Ba (1 at 2.79 and 2 at 3.42 Å)", "O3": "1 V at 1.74 Å, 1 Pu at 2.25 Å and 1 Ba at 2.74 Å"}, "shortest_distances_of_other_pairs_Å": {"Pu–V": 3.63, "Ba–V": 3.75}, "lowest_mixture_of_other_formulas": [{"formula": "BaV2O6", "space_group": "C222", "share_of_atoms": 0.75, "formation_energy_eV_per_atom": -2.714, "structure_is_from": "the Materials Project"}, {"formula": "PuO2", "space_group": "Fm-3m", "share_of_atoms": 0.25, "formation_energy_eV_per_atom": -3.613, "structure_is_from": "the Materials Project"}], "energy_above_that_mixture_meV_per_atom": 26}, "structure": {"cell": {"a": 8.777, "b": 5.782, "c": 8.102, "beta": 92.48}, "sites": [["Ba", "2a", 0, 0, 0], ["Pu", "2c", 0, 0, 0.5], ["V", "4i", 0.378, 0, 0.7302], ["O", "4i", 0.2443, 0, 0.5707], ["O", "4i", 0.3045, 0, 0.9149], ["O", "8j", -0.0144, 0.249, 0.7115]], "relaxed_in": "r²SCAN+U (U = 1 eV on Pu and 1 eV on V)", "before_relaxation": {"source": "a calculated one from the Open Quantum Materials Database", "left_out_as_compressed": true, "compared_with": "the relaxed cell, which is over 3% larger"}}, "notes_on_the_results": {"notes": ["DFT reaches this structure both by itself and after a learned potential has taken the relaxation's first steps. No distortion of lower symmetry was looked for, except any that an order of spins or orbitals brings, so the crystal may be unstable against one.", "Another state ties with parallel spins, which are shown by convention.", "The lowest orders that were compared lie within 1 meV per magnetic atom of each other, so in this method the crystal would order only below about 10 K, if at all, unless other pairs of spins couple more strongly.", "Through its 10 O, Ba shares edges with 6 Ba, 2 Pu and 4 V, and corners with 2 V. Through its 6 O, Pu shares edges with 2 Ba, and corners with 6 V. Through its 4 O, V shares edges with 2 Ba, and corners with 1 Ba and 3 Pu.", "The magnetic order is undecided, since the lowest states are too close to rank with confidence.", "The gap depends on the order: in r²SCAN+U and on the same k-points, another state, with opposed spins and no net moment, has a gap that is 0.06 eV wider.", "Occupations of the f and d shells' natural orbitals, out of 1 for each spin, with U = 1 eV on Pu and 1 eV on V: Pu, majority 0.99 × 2, 0.98 × 2, 0.17, 0.15, 0.05 and minority 0.13, 0.12, 0.09, 0.04 × 3, 0.00; V, majority 0.37, 0.35, 0.34, 0.29 × 2 and minority 0.36, 0.35, 0.34, 0.28 × 2. These 5f orbitals are found without spin–orbit coupling, which would mix them, so the real states are combinations of them.", "The electrons with a U may settle in several states, and this is the lowest that a search found in this cell.", "The band gap is indirect, from the zone-boundary point k = (0.5, 0.5, 0) to Γ. Both edges of the gap belong to the majority spin. The least direct gap within one spin lies at the zone-boundary point k = (0.5, 0.5, 0). Here k is in the reciprocal axes of the conventional cell."]}, "run_times": {"relaxation_and_ground_state": ["The learned potential PET-OMat, first guess at the structure, which DFT may not use (12 atoms): 8 s on 4 vCPUs (Intel Xeon).", "r²SCAN+U single point, 13 runs (spin-polarised): from 22 s (12 atoms, 30 k-points, light settings) to 2.4 min (24 atoms, 24 k-points, light settings) on 4 vCPUs (Intel Xeon), summing to 17 min.", "r²SCAN+U single point, 5 runs (spin-polarised): from 35 s (24 atoms, 24 k-points, light settings) to 72 s (24 atoms, 120 k-points) on 16 vCPUs (Intel Xeon), summing to 4.2 min.", "r²SCAN+U search for the lowest filling of the orbitals, 3 runs (12 atoms, 16 k-points, spin-polarised, light settings): 22 to 31 s each on 4 vCPUs (Intel Xeon), summing to 83 s.", "r²SCAN+U relaxation, 3 runs (12 atoms, spin-polarised): from 21 s (36 k-points, 2 steps) to 90 s (48 k-points, 9 steps) on 16 vCPUs (Intel Xeon), summing to 2.9 min.", "r²SCAN+U single point with band energies, 2 runs (12 atoms, 240 k-points, spin-polarised): 28 s (bands at 103 k-points) and 57 s (bands at 63 k-points) on 16 vCPUs.", "r²SCAN+U single point with band energies (12 atoms, 36 k-points, bands at 17 k-points, spin-polarised): 45 s on 4 vCPUs (Intel Xeon).", "r²SCAN+U+SOC single point with band energies (12 atoms, 36 k-points, bands at 17 k-points): 60 s on 16 vCPUs (Intel Xeon).", "Together these used 3.8 vCPU-hours."]}}